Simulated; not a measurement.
{"series": "A metal's adatom takes a ligand from the terrace and desorbs (the metal and its face: Mo on Mo(110); the element that it takes: F; its other ligands, which are O atoms: 1; the atoms of that element on the cell's terrace: 1)", "what_changes": "the atoms of that element that it already has", "about": "These values are gathered from the members' own records, and the series may have further members that aren't given here. A pair of members is compared in the methods that have both. The methods disagree on it if two put it in opposite orders, each by more than any stated margin, and it's otherwise too close to tell if one is within that margin. Signs are counted likewise. A percentage is null where the mean size is within the margin. Agreement between methods doesn't show that they're right.", "quantities": [{"quantity": "the barrier to the ligand's uptake, from the lowest earlier minimum, in eV", "methods_and_checks": ["Plane-wave PAW DFT on slabs in the DFT code, with no zero-point terms. A learned potential proposed the structures, r²SCAN+rVV10 converged them, and any other method is a single point on those. This sort of step hasn't been checked against measurements. In a related check of 14 measured bonds of H, O, Cl and I atoms to metals, r²SCAN+rVV10 overbound by a mean 12% (28% in the four with a halogen), where RPBE erred by 5%. RPBE has no dispersion term, so can put a state that dispersion binds, as it does a large adsorbed molecule, far too high. The methods' agreement is therefore also counted without it. Each member's path starts from just one arrangement. So a difference of several tenths of an eV, or as much as a barrier itself, may only reflect the side from which the ligand comes, or a missed path."], "members": [{"member": "0", "note": "Its own record lists a doubt. The barrier counts from before a move of 2.8 Å to the path's start, whose own saddle wasn't located. ", "r²SCAN+rVV10": 0.43, "rev-vdW-DF2": 0.34, "RPBE": 0.28}, {"member": "1", "note": "Its own record lists a doubt.", "r²SCAN+rVV10": 0.89, "rev-vdW-DF2": 0.81, "RPBE": 0.66}, {"member": "2", "note": "Its own record lists a doubt. It counts from a form of the surface 0.18 eV below the prepared one. The barrier counts from before a move of 2.6 Å to the path's start, whose own saddle wasn't located. Its path ends 0.24 eV above the lowest adsorbed product found. ", "r²SCAN+rVV10": 0.71, "rev-vdW-DF2": 0.68, "RPBE": 0.71}, {"member": "3", "note": "Another ligand's bond also changes on the way, so the path isn't that of this uptake alone. It counts from a form of the surface 0.12 eV below the prepared one. One of its adsorbed product's ligands still sits in a hollow of the terrace."}], "agreement": {"margin": 0.03, "all methods but RPBE": {"on_each_member's_sign": {"agree": 3, "disagree": 0}, "on_each_pair's_order": {"agree": 3, "disagree": 0}}, "all methods": {"on_each_member's_sign": {"agree": 3, "disagree": 0}, "on_each_pair's_order": {"agree": 2, "disagree": 1}}, "rev-vdW-DF2 against r²SCAN+rVV10": {"on_each_member's_sign": {"agree": 3, "disagree": 0}, "on_each_pair's_order": {"agree": 3, "disagree": 0}, "mean_difference": -0.0667, "mean_absolute_difference_as_percent_of_the_mean_size": 9.9, "mean_absolute_difference_in_changes_between_members_as_percent_of_their_mean_size": 13.0}, "RPBE against r²SCAN+rVV10": {"on_each_member's_sign": {"agree": 3, "disagree": 0}, "on_each_pair's_order": {"agree": 2, "disagree": 1}, "mean_difference": -0.127, "mean_absolute_difference_as_percent_of_the_mean_size": 18.7, "mean_absolute_difference_in_changes_between_members_as_percent_of_their_mean_size": 50.0}}}, {"quantity": "the reaction energy of the ligand's uptake, to the lowest adsorbed product found, in eV", "methods_and_checks": ["Plane-wave PAW DFT on slabs in the DFT code, with no zero-point terms. A learned potential proposed the structures, r²SCAN+rVV10 converged them, and any other method is a single point on those. This sort of step hasn't been checked against measurements. In a related check of 14 measured bonds of H, O, Cl and I atoms to metals, r²SCAN+rVV10 overbound by a mean 12% (28% in the four with a halogen), where RPBE erred by 5%. RPBE has no dispersion term, so can put a state that dispersion binds, as it does a large adsorbed molecule, far too high. The methods' agreement is therefore also counted without it."], "members": [{"member": "0", "note": "Its own record lists a doubt.", "r²SCAN+rVV10": -0.33, "rev-vdW-DF2": -0.44, "RPBE": -0.65}, {"member": "1", "note": "Its own record lists a doubt.", "r²SCAN+rVV10": 0.53, "rev-vdW-DF2": 0.46, "RPBE": 0.31}, {"member": "2", "note": "Its own record lists a doubt. It counts from a form of the surface 0.18 eV below the prepared one.", "r²SCAN+rVV10": 0.34, "rev-vdW-DF2": 0.24, "RPBE": 0.06}, {"member": "3", "note": "Its own record lists a doubt. It counts from a form of the surface 0.12 eV below the prepared one. One of its adsorbed product's ligands still sits in a hollow of the terrace.", "r²SCAN+rVV10": 0.68, "rev-vdW-DF2": 0.62, "RPBE": 0.65}], "agreement": {"margin": 0.03, "all methods but RPBE": {"on_each_member's_sign": {"agree": 4, "disagree": 0}, "on_each_pair's_order": {"agree": 6, "disagree": 0}}, "all methods": {"on_each_member's_sign": {"agree": 4, "disagree": 0}, "on_each_pair's_order": {"agree": 6, "disagree": 0}}, "rev-vdW-DF2 against r²SCAN+rVV10": {"on_each_member's_sign": {"agree": 4, "disagree": 0}, "on_each_pair's_order": {"agree": 6, "disagree": 0}, "mean_difference": -0.085, "mean_absolute_difference_as_percent_of_the_mean_size": 18.1, "mean_absolute_difference_in_changes_between_members_as_percent_of_their_mean_size": 5.6}, "RPBE against r²SCAN+rVV10": {"on_each_member's_sign": {"agree": 4, "disagree": 0}, "on_each_pair's_order": {"agree": 6, "disagree": 0}, "mean_difference": -0.213, "mean_absolute_difference_as_percent_of_the_mean_size": 45.2, "mean_absolute_difference_in_changes_between_members_as_percent_of_their_mean_size": 28.9}}}, {"quantity": "the desorption energy of the lowest adsorbed product found, in eV", "methods_and_checks": ["Plane-wave PAW DFT on slabs in the DFT code, with no zero-point terms. A learned potential proposed the structures, r²SCAN+rVV10 converged them, and any other method is a single point on those. This sort of step hasn't been checked against measurements. In a related check of 14 measured bonds of H, O, Cl and I atoms to metals, r²SCAN+rVV10 overbound by a mean 12% (28% in the four with a halogen), where RPBE erred by 5%. RPBE has no dispersion term, so can put a state that dispersion binds, as it does a large adsorbed molecule, far too high. The methods' agreement is therefore also counted without it."], "members": [{"member": "0", "note": "Its own record lists a doubt.", "r²SCAN+rVV10": 5.59, "rev-vdW-DF2": 5.6, "RPBE": 4.37}, {"member": "1", "note": "Its own record lists a doubt.", "r²SCAN+rVV10": 4.59, "rev-vdW-DF2": 4.4, "RPBE": 3.1}, {"member": "2", "note": "Its own record lists a doubt.", "r²SCAN+rVV10": 4.55, "rev-vdW-DF2": 4.23, "RPBE": 2.87}, {"member": "3", "note": "Its own record lists a doubt. One of its adsorbed product's ligands still sits in a hollow of the terrace.", "r²SCAN+rVV10": 4.19, "rev-vdW-DF2": 3.61, "RPBE": 1.99}], "agreement": {"margin": 0.03, "all methods but RPBE": {"on_each_member's_sign": {"agree": 4, "disagree": 0}, "on_each_pair's_order": {"agree": 6, "disagree": 0}}, "all methods": {"on_each_member's_sign": {"agree": 4, "disagree": 0}, "on_each_pair's_order": {"agree": 6, "disagree": 0}}, "rev-vdW-DF2 against r²SCAN+rVV10": {"on_each_member's_sign": {"agree": 4, "disagree": 0}, "on_each_pair's_order": {"agree": 6, "disagree": 0}, "mean_difference": -0.27, "mean_absolute_difference_as_percent_of_the_mean_size": 5.8, "mean_absolute_difference_in_changes_between_members_as_percent_of_their_mean_size": 44.8}, "RPBE against r²SCAN+rVV10": {"on_each_member's_sign": {"agree": 4, "disagree": 0}, "on_each_pair's_order": {"agree": 6, "disagree": 0}, "mean_difference": -1.65, "mean_absolute_difference_as_percent_of_the_mean_size": 34.8, "mean_absolute_difference_in_changes_between_members_as_percent_of_their_mean_size": 73.8}}}, {"quantity": "the reaction energy, to the product in the gas, in eV", "methods_and_checks": ["Plane-wave PAW DFT on slabs in the DFT code, with no zero-point terms. A learned potential proposed the structures, r²SCAN+rVV10 converged them, and any other method is a single point on those. This sort of step hasn't been checked against measurements. In a related check of 14 measured bonds of H, O, Cl and I atoms to metals, r²SCAN+rVV10 overbound by a mean 12% (28% in the four with a halogen), where RPBE erred by 5%. RPBE has no dispersion term, so can put a state that dispersion binds, as it does a large adsorbed molecule, far too high. The methods' agreement is therefore also counted without it."], "members": [{"member": "0", "note": "Its own record lists a doubt.", "r²SCAN+rVV10": 5.25, "rev-vdW-DF2": 5.16, "RPBE": 3.71}, {"member": "1", "note": "Its own record lists a doubt.", "r²SCAN+rVV10": 5.12, "rev-vdW-DF2": 4.86, "RPBE": 3.4}, {"member": "2", "note": "Its own record lists a doubt. It counts from a form of the surface 0.18 eV below the prepared one.", "r²SCAN+rVV10": 4.9, "rev-vdW-DF2": 4.47, "RPBE": 2.93}, {"member": "3", "note": "Its own record lists a doubt. It counts from a form of the surface 0.12 eV below the prepared one. One of its adsorbed product's ligands still sits in a hollow of the terrace.", "r²SCAN+rVV10": 4.87, "rev-vdW-DF2": 4.23, "RPBE": 2.64}], "agreement": {"margin": 0.03, "all methods but RPBE": {"on_each_member's_sign": {"agree": 4, "disagree": 0}, "on_each_pair's_order": {"agree": 5, "disagree": 0, "too_close_to_tell": 1}}, "all methods": {"on_each_member's_sign": {"agree": 4, "disagree": 0}, "on_each_pair's_order": {"agree": 5, "disagree": 0, "too_close_to_tell": 1}}, "rev-vdW-DF2 against r²SCAN+rVV10": {"on_each_member's_sign": {"agree": 4, "disagree": 0}, "on_each_pair's_order": {"agree": 5, "disagree": 0, "too_close_to_tell": 1}, "mean_difference": -0.355, "mean_absolute_difference_as_percent_of_the_mean_size": 7.1, "mean_absolute_difference_in_changes_between_members_as_percent_of_their_mean_size": 133.8}, "RPBE against r²SCAN+rVV10": {"on_each_member's_sign": {"agree": 4, "disagree": 0}, "on_each_pair's_order": {"agree": 5, "disagree": 0, "too_close_to_tell": 1}, "mean_difference": -1.87, "mean_absolute_difference_as_percent_of_the_mean_size": 37.0, "mean_absolute_difference_in_changes_between_members_as_percent_of_their_mean_size": 170.6}}}]}